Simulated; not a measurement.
{"formula": "Y2CuSi3", "space_group": "Fmmm", "property": "relaxed structure and formation energy", "method": {"name": "r²SCAN", "program": "dft", "known_error": "On alloys and other crystals with few anions or none in our tests, it missed measured formation enthalpies by 0.05 eV per atom and volumes by 1.5% on average. Its competing phases and elements may have used one too. Put on one zero, their energies agreed within 0.13 meV per atom in nine of ten, but about one magnetic run in fifty ended in another state."}, "notes": ["A learned potential took the relaxation's first steps, and DFT finished it. No distortion of lower symmetry was looked for, except any that an order of spins or orbitals brings, so the crystal may be unstable against one.", "The hull is built from a list of measured and predicted phases of these elements, in the same method. Most of those were relaxed by a learned potential and then loosely by DFT, which in a few left the potential's cell as it was.", "In our tests the cohesive energies of 22 transition metals missed by 0.4 eV per atom on average, and a compound carries its elements' errors in proportion.", "The states at the Fermi level are averaged over about 0.1 eV.", "A label such as Y1 counts that element's sites, in the structure's order.", "The formation energy is relative to hcp Y (ferromagnetic in r²SCAN, unlike the real metal; the moments lower it by about 40 meV per atom), fcc Cu and diamond Si."], "values": {"formation_energy_eV_per_atom": -0.8, "energy_above_hull_meV_per_atom": 0, "cohesive_energy_eV_per_atom": 5.16, "band_gap_eV": 0.0, "states_at_fermi_level_per_eV_per_atom": 0.26, "unenhanced_sommerfeld_coefficient_mJ_per_K2_per_mol_of_atoms": 0.62, "density_g_per_cm3": 4.83, "volume_Å3_per_atom": 18.67, "magnetic_order": "none", "dimensions_of_bonding": 3, "is_polar": false, "nearest_neighbours_Å": {"Cu–Si": 2.25, "Y–Si": 3.06}, "neighbours": {"Y1": "8 Si at 3.06 Å and 4 Cu at 3.07 Å", "Y2": "10 Si (2 at 3.07 and 8 at 3.08 Å) and 2 Cu at 3.11 Å", "Cu": "3 Si (2 at 2.25 and 1 at 2.26 Å) and 6 Y (4 at 3.07 and 2 at 3.11 Å)", "Si1": "1 Cu at 2.26 Å, 2 Si at 2.35 Å and 6 Y (4 at 3.06 and 2 at 3.07 Å)", "Si2": "1 Cu at 2.25 Å, 2 Si at 2.33 and 2.35 Å and 6 Y (2 at 3.06 and 4 at 3.08 Å)"}, "shortest_distances_of_other_pairs_Å": {"Y–Y": 3.98}, "lowest_mixture_of_other_formulas": [{"formula": "Y3Cu2Si4", "space_group": "C2/m", "share_of_atoms": 0.75, "formation_energy_eV_per_atom": -0.794, "structure_is_from": "Alexandria"}, {"formula": "Y3Si5", "space_group": "P-62c", "share_of_atoms": 0.222, "formation_energy_eV_per_atom": -0.725, "structure_is_from": "our own calculations"}, {"formula": "Si", "share_of_atoms": 0.028}], "energy_above_that_mixture_meV_per_atom": -44}, "structure": {"cell": {"a": 7.956, "b": 8.17, "c": 13.785}, "sites": [["Y", "8f", 0.25, 0.25, 0.25], ["Y", "8h", 0, 0.2438, 0], ["Cu", "8i", 0, 0, 0.3334], ["Si", "8i", 0, 0, 0.1693], ["Si", "16n", 0.2439, 0, 0.4154]], "relaxed_in": "r²SCAN", "before_relaxation": {"source": "a calculated one from the Open Quantum Materials Database", "space_group": "Fmmm", "cell": {"a": 7.986, "b": 8.099, "c": 13.836}, "sites": [["Y", "8f", 0.25, 0.25, 0.25], ["Y", "8h", 0, 0.2434, 0], ["Cu", "8i", 0, 0, 0.3333], ["Si", "8i", 0, 0, 0.1687], ["Si", "16n", 0.2443, 0, 0.4155]]}}, "notes_on_the_results": {"notes": ["Another structure of this formula, one built by analogy with a form of Er₂CuSi₃, in space group Imm2, lies 31 meV per atom above the crystal.", "The relaxed crystal is itself among the listed phases, one from OQMD.", "No lower state came from starting with parallel spins.", "Its electrons could fill whole bands, but these overlap the next by at least 0.96 eV."]}, "run_times": {"relaxation_and_ground_state": ["The learned potential PET-MAD, first guess at the structure, which DFT may not use (12 atoms): 13 s on 4 vCPUs (Intel Xeon).", "r²SCAN single point, 4 runs (12 atoms): from 14 s (36 k-points, spin-polarised) to 22 s (144 k-points, spin-polarised, light settings) on 4 vCPUs (AMD EPYC), summing to 67 s.", "r²SCAN single point (12 atoms, 400 k-points): 8 s on 16 vCPUs (AMD EPYC).", "r²SCAN relaxation (12 atoms, 192 k-points, 5 steps): 12 s on 16 vCPUs (AMD EPYC).", "r²SCAN single point with band energies (12 atoms, 200 k-points, bands at 193 k-points): 20 s on 16 vCPUs (AMD EPYC).", "Together these used 16 vCPU-minutes."]}}